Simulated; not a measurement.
{"material": "amorphous Si₅₈B₃₂P₁₀ oxide", "nominal_atomic_percent": {"B": 11.07, "O": 65.4, "P": 3.46, "Si": 20.07}, "how_its_cells_were_made": "The learned potential PET-MAD-S 1.6 cooled 6 melts of about 99 atoms (starting temperature 3900 to 4500 K) at 110 to 120 K/ps, with its pressure corrected to DFT's, to 45% of their starting temperature, and then to 300 K in a few ps. VASP, in r²SCAN+rVV10 without spin, then relaxed each glass's atoms and volume at 0 K. Springs kept the hot anions from pairing. So fast a quench leaves more disorder than a real glass has, and the composition may really crystallise or unmix.", "cell": "Number 1 of 6. One cell's values scatter about the glass's.", "atoms_in_the_cell": {"B": 11, "O": 64, "P": 3, "Si": 20}, "structure": {"method": "A learned potential's quench, last relaxed in r²SCAN+rVV10 by our DFT code.", "cubic_cell_side_angstrom": 11.541, "positions_angstrom": {"B": [[8.35, 0.03, 2.37], [3.2, 6.74, 4.74], [0.9, 3.23, 0.86], [11.49, 4.63, 2.61], [2.14, 8.85, 2.13], [3.43, 11.19, 9.89], [2.17, 5.69, 2.78], [5.35, 5.44, 11.1], [2.92, 7.16, 0.97], [7.08, 2.24, 7.51], [0.02, 2.26, 8.25]], "O": [[6.1, 6.1, 0.55], [8.5, 10.11, 10.39], [5.44, 5.78, 9.8], [0.72, 3.03, 9.2], [2.21, 6.61, 5.66], [4.61, 4.41, 0.05], [10.79, 8.91, 2.74], [3.39, 6.9, 8.62], [6.31, 1.32, 8.13], [1.13, 4.95, 3.23], [10.32, 4.87, 3.25], [1.78, 9.22, 3.4], [0.32, 1.28, 3.14], [4.86, 11.41, 1.98], [5.49, 9.16, 3.23], [10.34, 8.89, 0.14], [7.85, 7.29, 10.66], [6.69, 7.29, 4.65], [6.55, 0.15, 10.45], [3.23, 6.02, 3.57], [1.27, 8.95, 1.08], [6.64, 3.56, 7.61], [8.24, 1.91, 6.88], [0.35, 7.16, 7.46], [2.13, 6.18, 1.5], [10.27, 8.53, 9.07], [4.14, 7.67, 4.99], [0.76, 9.79, 7.99], [0.11, 8.08, 5.08], [2.17, 3.68, 0.68], [6.75, 10.26, 8.18], [0.24, 0.93, 8.12], [11.46, 4.0, 1.4], [11.4, 5.45, 5.62], [7.92, 7.31, 1.78], [1.19, 7.84, 9.77], [3.24, 7.07, 11.19], [5.04, 5.41, 7.24], [0.6, 1.92, 0.57], [11.32, 10.68, 4.57], [3.31, 8.22, 1.78], [9.41, 0.41, 3.12], [4.4, 11.27, 8.93], [10.35, 1.44, 5.34], [4.07, 1.87, 0.41], [2.36, 4.11, 7.57], [3.77, 10.94, 11.19], [5.78, 9.41, 5.9], [8.35, 0.15, 0.98], [10.61, 2.89, 7.52], [7.4, 5.7, 6.69], [11.05, 10.83, 10.01], [1.74, 5.22, 9.82], [2.12, 11.38, 9.59], [5.75, 7.84, 8.09], [3.11, 3.15, 9.82], [11.36, 11.06, 1.29], [5.94, 4.15, 5.22], [9.15, 6.51, 4.97], [7.95, 8.25, 6.74], [6.57, 9.81, 0.79], [9.32, 3.87, 5.46], [7.26, 11.04, 3.0], [2.32, 0.31, 1.7]], "P": [[6.23, 4.65, 6.55], [2.01, 3.91, 8.97], [7.38, 6.99, 0.47]], "Si": [[11.28, 9.45, 1.29], [10.03, 5.17, 4.82], [3.75, 0.36, 0.94], [6.02, 10.32, 2.26], [6.57, 8.97, 7.25], [2.36, 6.75, 9.85], [0.25, 8.33, 8.53], [4.94, 6.51, 8.44], [5.52, 8.4, 4.64], [0.23, 9.24, 4.0], [7.83, 6.96, 5.74], [10.71, 0.56, 4.05], [0.66, 6.81, 5.93], [10.0, 9.59, 10.27], [9.62, 2.52, 6.28], [3.5, 3.26, 11.41], [0.77, 0.75, 1.67], [6.01, 11.5, 8.92], [7.5, 10.82, 11.43], [0.68, 11.13, 8.92]]}}, "density": {"method": "The volume that VASP's r²SCAN+rVV10 gave after the learned potential's quench.", "known_error": "It was 4% from the measured density (root mean square) in 45 oxide glasses and dense films.", "caution": "Some of these results are doubtful; see the notes after them.", "g_per_cm3": 1.94, "notes_on_the_results": {"caution": ["In this cell, 12% of the volume lies over 2.2 Å from any atom, where another cell of this glass has 2%. Such holes can put the density, the conductivity and the dielectric constants far under a dense film's."]}}, "thermal_conductivity": {"method": "Calculated by the harmonic theory of Allen and Feldman, in r²SCAN+rVV10 without spin, by our plane-wave PAW DFT code. That relaxed the cell's atoms again at its volume, to 0.003 eV/Å, and found its force constants by perturbation theory, at 500 eV and Γ. They were interpolated to 4×4×4 wavevectors, with the long-ranged forces of the Born charges. A mode's diffusivity sums its couplings to the others by the heat flux, and we gave that sum's delta function a Gaussian's standard deviation of 1.7 meV, which is four spacings of the lower half of the modes. The modes have Bose–Einstein statistics, and the structure is frozen at every temperature. Anharmonicity, the long free paths of sound waves, any electrons' heat and a film's interfaces are left out.", "known_error": "It usually reads low, and it failed its check on films. For about 55 bulk oxide glasses at room temperature, it gave a median 0.8 of the measured value, and 0.65 to 1.1 for eight in ten. About a quarter of those were measured as diffusivities, which we multiplied by our own heat capacities. For 19 oxide and nitride films the median was 0.8 too, but that range was 0.5 to 1.6, and it predicted the changes between one laboratory's films no better than assuming none. In–Zn and In–Ga–Zn oxides read 0.45 to 0.75, and no oxide of Hf or Zr could be checked. Other temperatures are nearly unchecked, and the cold values can be much lower still, as Si₃N₄'s was at 100 K.", "at_300_k_w_per_m_k": 0.675, "along_x_y_and_z_at_300_k_w_per_m_k": [0.67, 0.722, 0.632], "by_temperature_w_per_m_k": {"100 K": 0.35, "150 K": 0.471, "200 K": 0.558, "250 K": 0.624, "300 K": 0.675, "400 K": 0.749, "500 K": 0.799, "600 K": 0.833}}, "dielectric_response": {"method": "Perturbation theory in r²SCAN+rVV10 by our DFT code, on a shifted 2×2×2 mesh, with the ions' part from the harmonic modes at Γ. One soft mode can dominate that part in a cell.", "known_error": "These weren't themselves checked against measurements. In 356 oxide cells both constants were a median 2% above those of a method in VASP, whose static constant erred by about 25% against measured oxides. That one was 1.6 to 1.8 times too high for five of nine films with much La or Zr, and only 0.4 to 0.6 of the four highest measured constants, those of Nb₂O₅, SrTa₂O₆, LaLuO₃ and a bismuth borate.", "electronic_dielectric_constant": 2.03, "static_dielectric_constant": 3.42, "mean_born_charges_e": {"B": 2.23, "O": -1.52, "P": 2.9, "Si": 3.21}}, "run_times": ["r²SCAN+rVV10 relaxation, perturbation theory with a field and Allen–Feldman sums in our DFT code (98 atoms): 655 s on 16 vCPUs (AMD EPYC)."]}